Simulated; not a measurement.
{"formula": "MgHfF6", "space_group": "R-3", "property": "band gap", "method": {"name": "HSE06, without phonons or spin–orbit coupling, but for the values that name the coupling", "program": "dft"}, "notes": ["The change that spin–orbit coupling makes to the gap is from HSE06 made self-consistent with it."], "structure": {"cell": {"a": 5.497, "c": 13.787}, "sites": [["Mg", "3a", 0, 0, 0], ["Hf", "3b", 0, 0, 0.5], ["F", "18f", 0.0021, 0.4387, 0.7496]], "relaxed_in": "r²SCAN", "starting_structure": "a guess, made by putting other elements into another crystal's structure, and relaxing or resizing it with learned potentials"}, "values": {"band_gap_eV": 9.91, "gap_type": "direct", "valence_top_at": "Γ", "conduction_bottom_at": "Γ", "least_direct_gap_eV": 9.91, "band_gap_with_spin_orbit_eV": 9.9, "least_direct_gap_with_spin_orbit_eV": 9.9}, "ground_state": {"method": "r²SCAN", "program": "dft", "energy_above_hull_meV_per_atom": 0, "band_gap_eV": 8.52, "band_gap_with_spin_orbit_eV": 8.47, "magnetic_order": "none"}, "notes_on_the_results": {"on_the_method": {"known_error": "In our tests on 19 halides to which it gave over 6 eV, HSE06 was 2 eV narrower than the measured gap on average."}}, "run_times": {"this_property": ["HSE06 single point with band energies (8 atoms, 50 k-points, bands at 2 k-points): 11 s on 16 vCPUs (AMD EPYC).", "HSE06 single point (8 atoms, 3×3×3 k-mesh): 6 s on 16 vCPUs (AMD EPYC).", "HSE06+SOC single point (8 atoms, 3×3×3 k-mesh): 20 s on 16 vCPUs (AMD EPYC).", "Together these used 9.9 vCPU-minutes."]}}